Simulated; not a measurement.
{"formula": "LaCrSnO6", "space_group": "P-31c", "property": "electric field gradients and quadrupole couplings", "method": {"name": "r²SCAN+U (U = 1 eV on Cr)", "program": "dft", "known_error": "In our tests on 74 crystals, none a known magnet or with a U, 83 quadrupole couplings lay typically 10% from the measured ones, but small ones can be far off, and in four salts with nearly degenerate d orbitals Fe's Mössbauer splittings were mostly 1.6 to 3 times too large."}, "notes": ["The gradients are for atoms at rest. Vzz is the tensor's principal value of largest size. A coupling is the size of eQVzz/h, for the isotope's tabulated quadrupole moment Q (Stone, IAEA, INDC(NDS)-0833, 2021).", "Spin–orbit coupling is left out, which can move the gradients at and beside Sn. In our tests it moved some heavy elements' by next to nothing, and Bi's in Bi₂Se₃ by over half.", "The gradients are those of the magnetic state, whose order, uneven filling of the orbitals or slight distortion can give a site a gradient or an asymmetry that the structure's symmetry forbids. Where it makes a site's atoms differ, the largest is given. An NQR line leaves out the hyperfine field of that order, which would split it.", "The remaining notes are on the crystal's structure and ground state.", "r²SCAN+U can choose the wrong magnetic order, or give one to a crystal that really has none."], "caution": "Some of these results are doubtful; see the notes after them.", "values": {"sites": {"La": {"Vzz_1e21_V_per_m2": -2.35, "asymmetry": 0.0, "Vzz_axis": "along c", "isotope": "139La", "quadrupole_coupling_size_MHz": 11.7, "highest_NQR_line_MHz": 2.51}, "Cr": {"Vzz_1e21_V_per_m2": -10.5, "asymmetry": 0.0, "isotope": "53Cr", "quadrupole_coupling_size_MHz": 38.1, "highest_NQR_line_MHz": 19.0}, "Sn": {"Vzz_1e21_V_per_m2": 3.89, "asymmetry": 0.0}, "O": {"Vzz_1e21_V_per_m2": 3.74, "asymmetry": 0.94, "isotope": "17O", "quadrupole_coupling_size_MHz": 2.32, "highest_NQR_line_MHz": 0.619}}}, "structure": {"cell": {"a": 5.202, "c": 10.238}, "sites": [["La", "2b", 0, 0, 0], ["Cr", "2c", "1/3", "2/3", 0.25], ["Sn", "2d", "2/3", "1/3", 0.25], ["O", "12i", 0.0251, 0.3908, 0.1441]], "relaxed_in": "r²SCAN+U (U = 1 eV on Cr)", "starting_structure": "a calculated one from the Open Quantum Materials Database"}, "ground_state": {"method": "r²SCAN+U", "program": "dft", "energy_above_hull_meV_per_atom": 171, "magnetic_order": "ferromagnetic"}, "notes_on_the_results": {"notes": ["Where the asymmetry is near 1, Vzz's sign and axis say little.", "The remaining notes are on the crystal's structure and ground state.", "The electrons with a U may settle in several states, and this is the lowest that a search found in this cell.", "In our tests on oxides of tetravalent or pentavalent Cr, so narrow a gap in r²SCAN with a U was typically a quarter of HSE06's. So it may be several times too narrow, though the only one that we could set against measurement was too wide."]}, "run_times": {"this_property": ["r²SCAN+U single point with electric field gradients (18 atoms, 196 k-points, spin-polarised): 17 s on 16 vCPUs (AMD EPYC)."]}}